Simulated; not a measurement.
{"formula": "SrBiO(BO3)", "space_group": "P2_1/c", "property": "refractive index and optical absorption", "method": {"name": "r²SCAN by independent particles, moved to HSE06's gap, without excitons, local fields, phonons or spin–orbit coupling", "program": "dft", "known_error": "In our tests on 54 crystals with direct gaps over 1.2 eV, it missed the refractive index measured below the gap by 3% on average, while Abbe numbers were about a quarter too high, and absorption near the edge was often only half the measured."}, "notes": ["If p, d or f levels of Bi form a band edge, spin–orbit coupling mixes them, which can brighten a weak or forbidden transition, though not one that parity forbids, and can shrink the spread between polarisations.", "The onsets share the error of HSE06's gap. In our tests on 56 compounds of Tl, Pb or Bi, HSE06 without spin–orbit coupling missed the measured gap by 0.5 eV on average, and was usually too wide.", "Coordinates of k are in the reciprocal axes of the conventional cell.", "The remaining notes are on the crystal's structure and ground state.", "With spin–orbit coupling a gap in r²SCAN is usually too narrow, so it needn't be nearer the real one than the gap without."], "caution": "Some of these results are doubtful; see the notes after them.", "structure": {"cell": {"a": 7.743, "b": 6.599, "c": 11.046, "beta": 134.41}, "sites": [["Sr", "4e", 0.0371, 0.0314, 0.3213], ["Bi", "4e", 0.3077, 0.0168, 0.145], ["B", "4e", 0.4856, 0.2487, 0.4684], ["O", "4e", 0.0184, 0.6431, 0.5949], ["O", "4e", 0.2814, 0.2366, 0.7942], ["O", "4e", 0.2882, 0.7066, 0.4682], ["O", "4e", 0.4568, 0.1866, 0.5716]], "relaxed_in": "r²SCAN", "starting_structure": "a guess, made by putting other elements into another crystal's structure, and relaxing or resizing it with learned potentials"}, "values": {"refractive_index_at_long_wavelengths": 1.95, "electronic_permittivity": 3.81, "refractive_index_at_589_nm": 2.0, "refractive_index_at_589_nm_by_polarisation": {"along b": 1.96, "perpendicular to the bc plane": 1.98, "along c": 2.04}, "birefringence_at_long_wavelengths": 0.075, "birefringence_at_589_nm": 0.084, "abbe_number": 29, "onset_of_direct_absorption_at_1_per_μm_eV": 4.8, "onset_above_band_gap_eV": 0.15, "onset_of_direct_absorption_at_10_per_μm_eV": 5.05, "direct_absorption_at_589_nm_per_μm": 0, "efficiency_of_an_ideal_solar_cell_0.5_μm_thick_by_direct_absorption_percent": 0.0}, "ground_state": {"method": "r²SCAN", "program": "dft", "energy_above_hull_meV_per_atom": 0, "magnetic_order": "none"}, "notes_on_the_results": {"notes": ["Every transition is moved up by 0.72 eV, which makes the least direct gap 4.74 eV, as in HSE06. The band gap in HSE06 is 4.65 eV, and without phonons nothing is absorbed between the two.", "The transition across r²SCAN's least direct gap, at a point near k = (0, 0.26, 0), is weak: its Kane energy 2|p|²/m is 0.01 eV, as a mean over polarisations. The first transition at that point whose mean Kane energy is 1 eV or more lies 0.62 eV higher.", "Some polarisation reaches 1 per μm at 4.77 eV, and at 4.89 eV all of them do, a spread of 0.11 eV. The first polarisation lies at 8° from a and the last perpendicular to the ab plane, 84° apart.", "Up to 12 eV, the mean ε₂, smoothed, has a peak of 5.1 at 7.6 eV.", "Spin–orbit coupling, which is left out, narrows the least direct gap by 0.43 eV, and may move the onsets by as much.", "The remaining notes are on the crystal's structure and ground state.", "Without spin–orbit coupling, a wide gap in r²SCAN of an oxide of Bi is typically within about 10% of the measured edge of absorption."]}, "run_times": {"this_property": ["HSE06 single point with band energies (28 atoms, 3×3×3 k-mesh, bands at 9 k-points): 68 s on 16 vCPUs (AMD EPYC).", "r²SCAN single point with independent-particle optics, 2 runs (28 atoms, 48 k-points): 13 s (1 k-point for the optics, 69 empty bands) and 3.1 min (106 empty bands) on 16 vCPUs (AMD EPYC).", "Together these used 72 vCPU-minutes."]}}